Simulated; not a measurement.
{"formula": "Ni3Pd2Se8", "space_group": "C2/m", "property": "optical response and colour of a metal", "method": {"name": "r²SCAN", "program": "dft", "known_error": "In our tests on 21 metals, its reflectance near 633 nm missed the measured one by 4 percentage points in the median, but by 19 to 28 in copper, TiN and AuAl₂, and in an earlier test by 38 in VN."}, "notes": ["The spectrum is that of independent particles, without local fields or spin–orbit coupling. The free electrons' damping isn't calculated, but taken as 0.1 eV. The transitions between bands are smeared by 0.1 eV, and their lifetimes, which would smooth peaks and dips, are left out.", "A reflectance is a flat surface's at normal incidence, and the colour is that of its mirror reflection in daylight. They and ε are means over polarisations. The film is free-standing and has that mean ε, and the sunlight is AM1.5G. The sphere is far smaller than the wavelength, and a value for a range is a mean over photon energy.", "The lowest plasmon is taken as the first energy at which ε₁ rises through zero with an ε₂ under 2, or under 5 if that zero is sharp. The strongest peak of energy loss can lie far higher. Over 8 eV ε₁ often grazes zero, so the plasmon can be many eV wide, and another zero could have counted. Its energy hasn't been tested against measurement."], "structure": {"cell": {"a": 10.741, "b": 7.208, "c": 6.464, "beta": 98.38}, "sites": [["Ni", "2a", 0, 0, 0], ["Ni", "4h", 0, 0.2473, 0.5], ["Pd", "4i", 0.2846, 0, 0.9425], ["Se", "4i", 0.1161, 0, 0.3617], ["Se", "4i", 0.376, 0, 0.5955], ["Se", "8j", 0.1148, 0.2347, 0.8471]], "relaxed_in": "r²SCAN", "starting_structure": "a calculated one from the Alexandria database"}, "values": {"unscreened_plasma_energy_of_free_electrons_eV": 2.65, "least_unscreened_plasma_energy_over_polarisations_eV": 2.2, "polarisation_of_plasmon_and_onset": "in the direction in which the crystal conducts best", "lowest_plasmon_eV": 19.92, "interband_onset_eV": null, "reflectance_percent": {"450 nm": 55, "550 nm": 57, "633 nm": 56, "650 nm": 57}, "permittivity_at_633_nm": {"ε1": -3.6, "ε2": 19}, "interband_ε2": {"0.5 eV": 78, "0.75 eV": 55, "1 eV": 41, "1.25 eV": 31, "1.5 eV": 24, "2 eV": 19, "3 eV": 10, "5 eV": 3.7}, "plasmonic_quality_−ε1/ε2_at_633_nm": 0.19, "colour_CIELAB": {"L*": 80, "a*": -2, "b*": 1, "C*": 2}, "sunlight_absorbed_by_an_opaque_piece_percent": 40, "daylight_through_a_10_nm_film_percent": 24, "width_of_hyperbolic_range_eV": 0.0, "absorption_of_a_small_sphere_in_water_um2_per_um3": {"400 to 700 nm": 18, "700 to 1350 nm": 5.3}, "mean_interband_ε2_from_800_to_2500_nm": 43}, "ground_state": {"method": "r²SCAN", "program": "dft", "energy_above_hull_meV_per_atom": 68, "magnetic_order": "none"}, "notes_on_the_results": {"notes": ["The free electrons' plasma energy is 2.65 eV (3.0 at 39° from c, 2.7 along b and 2.2 at 30° from a). The plasmon is given for light polarised in the direction in which the crystal conducts best. That polarisation's ε₁ first rises through zero at 6.07 eV, but with an ε₂ of 2.7 that is too damped to count as a plasmon. With such a loss a zero counts only if its width is under a fifth of its energy, and this one's width is 1.64 eV. The lowest zero that is sharp, or has little loss, is the plasmon at 19.92 eV.", "For light polarised in the direction in which the crystal conducts best, the ε₂ of the transitions between bands is already over 1 at 0.3 eV, the lowest energy that is looked at, so no onset is given. A clear window, in which it stays under 1 just above the plasmon, is looked for only where the plasmon lies under 5 eV.", "At 633 nm, by axis, ε is −7.6 + 25i at 31° from a, −3.1 + 15i at 23° from c and −0.09 + 16i along b. Depending on the polarisation, the reflectance runs from 51 to 63%, a contrast of 13 points by the unrounded values.", "Between 0.5 and 5 eV, a small sphere of it in water absorbs with its most prominent peak at 4.44 eV, where its cross-section for each volume is 93 μm² per μm³ and ε is −2.7 + 4.5i for the polarisation that absorbs most. The sphere's plasmon needs ε₁ near −3.5 and a small ε₂.", "From 4.80 eV to 6.26 eV, ε₁ is negative for one polarisation and positive for another, and that is the widest of several such stretches. But to count as hyperbolic it has to be larger in size than ε₂ in both, and no such range is 0.05 eV wide. Within that stretch it comes nearest at 5.40 eV, where ε is −1.8 + 3.8i at 29° from a and 1.5 + 3.0i at 20° from c."]}, "run_times": {"this_property": ["r²SCAN single point with independent-particle optics (13 atoms, 240 k-points, 120-point k-mesh for the optics, 207 bands, k·p interpolation between the k-points): 95 s on 16 vCPUs (Intel Xeon)."]}}